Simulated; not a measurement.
{"formula": "MgHfV2O6", "space_group": "P1", "property": "piezoelectric response", "method": {"name": "r²SCAN+U (U = 1 eV on V), from the Berry phases and stresses of strained cells, the Born charges and the vibrations at Γ, at 0 K, with those charges from Berry phases, and with the electronic permittivity in HSE06, in its magnetic order", "program": "dft", "known_error": "In our tests of r²SCAN on three crystals like wurtzite, d₃₃ was 2 to 20% from the measured one, and a soft crystal's coefficients, or those whose electrons' and atoms' parts largely cancel, can be much further off; none of those tests was on a magnet."}, "notes": ["Perturbation theory here doesn't take r²SCAN with spin, so the electronic permittivity, on which k² and g rest in part, is HSE06's. In our tests HSE06's electronic permittivity was 5% below the measured one in MnO, and 7 to 25% below PBEsol+U's in four oxides.", "The coefficients are the independent ones of one domain, in Voigt's notation, with x along a and y in the plane of a and b. e is for a held strain, and d for a free crystal. Both change sign in the inverted crystal.", "The values leave out spin–orbit coupling.", "The remaining notes are on the crystal's structure and ground state.", "In our tests on oxides, the gap in r²SCAN with a U missed measured ones by 0.5 eV on average, and was about as often too wide as too narrow.", "r²SCAN+U can choose the wrong magnetic order, or give one to a crystal that really has none.", "With a U, an order of the d orbitals can distort a crystal far more than it really does."], "caution": "The crystal's structure or ground state is in some doubt; see the notes after the results.", "structure": {"cell": {"a": 5.138, "b": 5.165, "c": 5.505, "alpha": 91.07, "beta": 117.34, "gamma": 119.18}, "sites": [["Mg", "1a", 0, 0, 0], ["Hf", "1a", 0.0029, 0.501, 0.502], ["V", "1a", 0.584, 0.7991, 0.3756], ["V", "1a", 0.588, 0.2972, 0.8835], ["O", "1a", 0.0797, 0.4077, 0.1697], ["O", "1a", 0.1021, 0.1965, 0.6793], ["O", "1a", 0.4861, 0.9104, 0.6745], ["O", "1a", 0.4913, 0.0842, 0.185], ["O", "1a", 0.7654, 0.5913, 0.6681], ["O", "1a", 0.7646, 0.6843, 0.176]], "relaxed_in": "r²SCAN+U (U = 1 eV on V)", "starting_structure": "a calculated one from the Alexandria database"}, "values": {"largest_longitudinal_e_C_per_m2": 0.66, "largest_longitudinal_d_pC_per_N": 3.2, "largest_shear_d_pC_per_N": 6.2, "size_of_hydrostatic_d_pC_per_N": 1.4, "largest_longitudinal_g_mV_m_per_N": 24.9, "largest_thickness_coupling_k2_percent": 1.2, "largest_shear_thickness_coupling_k2_percent": 2.2, "largest_clamped_film_e31f_C_per_m2": 0.86, "largest_harvesting_figure_GPa": 6.1, "e_C_per_m2": {"e11": -0.15, "e12": 0.04, "e13": 0.12, "e14": 0.42, "e15": 0.25, "e16": 0.23, "e21": 0.19, "e22": -0.18, "e23": 0.08, "e24": 0.37, "e25": -0.11, "e26": 0.23, "e31": 0.03, "e32": 0.03, "e33": -0.66, "e34": -0.02, "e35": 0.02, "e36": 0.07}, "d_pC_per_N": {"d11": -0.7, "d12": 0.2, "d13": 0.6, "d14": 4.2, "d15": 2.7, "d16": 2.3, "d21": 1.2, "d22": -1.3, "d23": 0.3, "d24": 4.0, "d25": -1.5, "d26": 2.4, "d31": 0.9, "d32": 0.9, "d33": -3.2, "d34": -0.2, "d35": 0.3, "d36": 1.0}}, "ground_state": {"method": "r²SCAN+U", "program": "dft", "energy_above_hull_meV_per_atom": 71, "magnetic_order": "antiferromagnetic"}, "notes_on_the_results": {"notes": ["Elastic constants, with the atoms free and no field: C₁₁ = 323, C₁₂ = 157, C₁₃ = 124, C₂₂ = 322, C₂₃ = 126, C₃₃ = 277, C₄₄ = 93.6, C₅₅ = 84.4 and C₆₆ = 91.3 GPa, among others.", "The longitudinal e is largest in size along (x, y, z) = (−0.05, 0.00, 1.00), at −0.66 C/m². Of that, −0.05 comes from the electrons with the atoms held, and −0.61 from the atoms' shifts.", "A plate's most nearly longitudinal thickness vibration has a coupling k² of up to 1.2%, with the plate's normal along (x, y, z) = (−0.06, 0.00, 1.00). Along it, the static permittivity with the cell held is 14.8, and the stiffness against stretching is 277 GPa. A shear thickness vibration's k² is up to 2.2%, with the normal along (x, y, z) = (0.23, 0.97, 0.04). Its motion is along (x, y, z) = (0.27, −0.13, 0.95), with an e of 0.51 C/m² in size and a stiffness at zero field of 95.7 GPa. The static permittivity along that normal is 13.7.", "In a film that its substrate holds in the plane, the transverse coefficient e₃₁,f, which is the charge on its faces for a stretch in the plane, is up to 0.86 C/m² in size, with the film's normal along (x, y, z) = (0.58, 0.67, 0.47). With that normal, e₃₁,f is −0.86 C/m² for a stretch along (x, y, z) = (−0.28, 0.70, −0.66), against −0.31 for one across that. Of the −0.86, −0.09 comes from the electrons with the atoms held, and −0.77 from the atoms' shifts. The harvesting figure e₃₁,f²/ε is up to 6.1 GPa, with the normal along (x, y, z) = (0.59, 0.67, 0.45), where the film's relative permittivity is 13.7.", "In size, the largest longitudinal d is 3.2 pC/N, along (x, y, z) = (−0.05, 0.00, 1.00). The largest voltage coefficient g of a plate with electrodes on its faces, which is d over the free crystal's permittivity, both along its normal, is 24.9 mV m/N, along (x, y, z) = (0.65, 0.65, 0.40). The largest shear coefficient of any cut is 6.2 pC/N in size, with the field along (x, y, z) = (−0.79, −0.45, 0.43), and the shear in the plane normal to the field. The hydrostatic coefficient, which is the polarisation that an equal pressure on all sides gives, is 1.4 pC/N in size.", "For comparison, the crystal was relaxed again and calculated wholly in PBEsol, with a U of 2.4 eV on V. Its volume there is 0.7% smaller. Its gap on the k-mesh is then 1.42 eV. That gives a largest longitudinal e of 0.65 C/m² and d of 4.2 pC/N. That relaxation, and any run in PBEsol with phonons or Berry phases, count in this record's times, but not in its values.", "The remaining notes are on the crystal's structure and ground state.", "The crystal's relaxation began in space group R3 with 10 atoms in the primitive cell, and didn't keep that symmetry.", "Against the structure on which the magnetic orders were first compared, the lowest one's relaxation strains the crystal by up to 1.3% and shifts atoms by up to 0.05 Å."]}, "run_times": {"this_property": ["r²SCAN+U finite-difference Γ-point phonons with their ground state (20 atoms, 108 k-points, spin-polarised): 96 min on 16 vCPUs (Intel Xeon).", "r²SCAN+U single point with Berry-phase polarisation, 74 runs (20 atoms, spin-polarised): from 49 s to 5.0 min (both of those: 168 k-points) on 16 vCPUs, summing to 2.6 h.", "HSE06 single point (20 atoms, 48 k-points, spin-polarised): 34 min on 16 vCPUs (Intel Xeon).", "HSE06 DFPT permittivity and Born charges with their ground state (20 atoms, 48 k-points, further k-points of its own for the field's response, spin-polarised): 20 min on 32 vCPUs (Intel Xeon).", "PBEsol+U single point, 4 runs (20 atoms, spin-polarised): from 12 s (24 k-points, light settings) to 57 s (48 k-points) on 4 vCPUs (Intel Xeon), summing to 2.3 min.", "PBEsol+U single point (20 atoms, 196 k-points, spin-polarised): 40 s on 16 vCPUs (Intel Xeon).", "PBEsol+U search for the lowest filling of the orbitals, 2 runs (20 atoms, 18 k-points, spin-polarised, light settings): 13 to 79 s each on 4 vCPUs (Intel Xeon).", "PBEsol+U relaxation (20 atoms, 48 k-points, spin-polarised, 7 steps): 24 s on 16 vCPUs (Intel Xeon).", "PBEsol+U single point with band energies, 2 runs (20 atoms, 196 k-points, spin-polarised): 31 s (bands at 134 k-points) and 57 s (bands at 75 k-points) on 16 vCPUs.", "PBEsol+U DFPT Γ-point phonons, permittivity and Born charges with their ground state (20 atoms, 108 k-points, 144-point k-mesh for the field's response in a reduced basis, spin-polarised): 3.7 h on 16 vCPUs (Intel Xeon).", "PBEsol+U single point with Berry-phase polarisation, 13 runs (20 atoms, 168 k-points, spin-polarised): 42 s to 1.9 min each on 16 vCPUs (Intel Xeon), summing to 13 min.", "Together these used 150 vCPU-hours."]}}